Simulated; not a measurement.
{"formula": "SrAu3In4", "space_group": "P4/mmm", "property": "Mössbauer parameters", "of": {"nucleus": "197Au"}, "method": {"name": "r²SCAN", "program": "dft", "known_error": "Those of linear gold(I) were 11 to 38% too small, and those of square-planar gold(III) up to 1.9 mm/s off, most of all where the measured one is near zero."}, "notes": ["Spin–orbit coupling is left out, which can move the gradients at and beside Au and In. In our tests it moved some heavy elements' by next to nothing, and Bi's in Bi₂Se₃ by over half.", "The line was fitted to shifts from −1.47 to +2.45 mm/s, so one outside that range may be further off."], "caution": "Some of these results are doubtful; see the notes after them.", "values": {"sites": {"Au1": {"isomer_shift_mm_per_s": null, "quadrupole_splitting_mm_per_s": 0.69, "Vzz_1e21_V_per_m2": 6.49, "asymmetry": 0, "Vzz_axis": "along c"}, "Au2": {"isomer_shift_mm_per_s": null, "quadrupole_splitting_mm_per_s": -1.99, "Vzz_1e21_V_per_m2": -18.8, "asymmetry": 0, "Vzz_axis": "along c (towards a neighbouring Au)"}}}, "structure": {"cell": {"a": 4.566, "c": 9.359}, "sites": [["Sr", "1a", 0, 0, 0], ["Au", "1b", 0, 0, 0.5], ["Au", "2h", 0.5, 0.5, 0.145], ["In", "4i", 0, 0.5, 0.3214]], "relaxed_in": "r²SCAN", "starting_structure": "a guess, made by putting other elements into a known structure and scaling its cell"}, "ground_state": {"method": "r²SCAN", "program": "dft", "energy_above_hull_meV_per_atom": 0, "magnetic_order": "none"}, "notes_on_the_results": {"notes": ["The parameters are for atoms at rest. Velocities are for the γ ray of 77.3 keV. The splitting has the sign of eQVzz, for the ground level's tabulated quadrupole moment Q of +547 mb (Stone, IAEA, INDC(NDS)-0833, 2021). A site's number counts its element's sites in the structure's order.", "At Au1 the isomer shift comes out as +4.01 mm/s.", "At Au1, a coarser mesh of k-points changes the quadrupole splitting by 0.06 mm/s.", "At Au2 the isomer shift comes out as +3.89 mm/s.", "By Löwdin's projections in the DFT code, Au1's d orbitals hold 9.59 electrons, and dxy + dx²−y² − (dxz + dyz)/2 − dz² is −0.01, with z along the axis of Vzz; Au2's d orbitals hold 9.65 electrons, and dxy + dx²−y² − (dxz + dyz)/2 − dz² is 0.00, with z along the axis of Vzz. These counts move charge from anions to cations, so they compare only between sites with like neighbours, and to about 0.03 electron. A positive imbalance makes Vzz more positive, but uneven p orbitals, which aren't counted, often outweigh it.", "The isomer shift is against a source in Pt, from the density at the nucleus by a straight line that is fitted to the measured shifts of 12 sites. It misses those by nearly a fifth of their range, so the shift isn't given as a value."]}, "run_times": {"this_property": ["r²SCAN single point with electric field gradients (8 atoms, 1,944 k-points): 24 s on 4 vCPUs (AMD EPYC).", "r²SCAN single point with electric field gradients on a coarser k-mesh as a check (8 atoms, 968 k-points): 42 s on 4 vCPUs (Intel Xeon).", "r²SCAN single point (8 atoms, 486 k-points): 26 s on 4 vCPUs (AMD EPYC).", "Together these used 6.1 vCPU-minutes."]}}